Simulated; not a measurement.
{"formula": "Fe2SiO4", "space_group": "Pmc2_1", "property": "relaxed structure and ground state", "method": {"name": "vdW-DF-cx", "program": "VASP 6.6.1", "in_general": "The crystal is relaxed with density functional theory in VASP, a plane-wave PAW code, using vdW-DF-cx, a nonlocal van der Waals functional, with spin. DFT starts from a learned potential's guess (PET-MAD or PET-OMat) where that lies near the starting structure, and from the starting structure too where the guess goes far. A few collinear magnetic orders are tried wherever a moment survives, and the relaxation keeps the starting symmetry unless such an order lowers it. All this is at 0 K, for perfectly ordered crystals, without zero-point energy, spin–orbit coupling or a Hubbard U. VASP gives the energies, forces and stresses, and our own optimiser moves the atoms and the cell, with the stress corrected for the finite cutoff.", "caveats": ["This functional's exchange is a GGA's, which makes a magnetic insulator's gap far too narrow, or closes it. In our test rev-vdW-DF2 gave NiCl₂ 1.0 eV, where HSE06 gave 4.2.", "The ground state's runs didn't search the filling of the open d or f shell, so a state of lower energy, perhaps with a gap, may have been missed."]}, "notes": ["This functional's exchange is a GGA's, which makes a magnetic insulator's gap far too narrow, or closes it. In our test rev-vdW-DF2 gave NiCl₂ 1.0 eV, where HSE06 gave 4.2."], "structure": {"cell": {"a": 5.807, "b": 4.962, "c": 10.208}, "sites": [["Fe", "2a", 0, 0.2308, 0], ["Fe", "2b", 0.5, 0.2655, 0.4573], ["Fe", "4c", 0.2194, 0.2416, 0.7245], ["Si", "2a", 0, 0.3297, 0.3259], ["Si", "2b", 0.5, 0.1815, 0.138], ["O", "2a", 0, 0.0039, 0.3311], ["O", "2a", 0, 0.4371, 0.1719], ["O", "2b", 0.5, 0.0422, 0.2857], ["O", "2b", 0.5, 0.4891, 0.6371], ["O", "4c", 0.2233, 0.4799, 0.3949], ["O", "4c", 0.2789, 0.0282, 0.0646]], "relaxed_in": "vdW-DF-cx", "starting_structure": "a measured one from the Crystallography Open Database", "before_relaxation": {"space_group": "Pnma", "cell": {"a": 10.471, "b": 6.086, "c": 4.818}, "sites": [["Fe", "4a", 0, 0, 0], ["Fe", "4c", 0.22, 0.25, 0.4853], ["Si", "4c", 0.4025, 0.25, 0.9292], ["O", "4c", 0.0471, 0.25, 0.7076], ["O", "4c", 0.4072, 0.25, 0.2687], ["O", "8d", 0.1637, 0.5383, 0.2884]]}}, "values": {"volume_Å3_per_atom": 10.51, "density_g_per_cm3": 4.6, "formation_energy_eV_per_atom": -1.721, "band_gap_eV": 0.0, "magnetic_order": "antiferromagnetic", "net_spin_moment_μB_per_formula_unit": 0.0, "largest_atomic_spin_moment_μB": 3.37}, "measured": ["Measured at 293 K, in space group Pnma: a = 10.471 Å, b = 6.086 Å and c = 4.818 Å (Smyth, American Mineralogist 60, 1092, 1975; COD 9000469). The relaxed volume is 4.2% smaller. The relaxed crystal is less symmetric than the measured one: its cell's shape differs by strains of up to 4.4%, and its atoms are displaced by up to 0.20 Å."], "notes_on_the_results": {"notes": ["Relaxed Fe₂SiO₄: space group Pmc2_1, 28 atoms in the primitive cell, 10.51 Å³ per atom, 4.60 g/cm³", "The crystal began in space group Pnma with 28 atoms in the primitive cell, and lost some of that symmetry.", "Neighbours: Fe1 has 6 O at 2.02 to 2.21 Å [FeO₆ octahedron, angles 72 to 107°]. Fe2 has 6 O at 2.03 to 2.23 Å [FeO₆ octahedron, angles 70 to 105°]. Fe3 has 6 O at 2.07 to 2.24 Å and 1 Fe at 2.55 Å [FeO₆ octahedron, angles 73 to 112°]. Si1 and Si2 have 4 O at 1.62 to 1.67 Å [SiO₄ tetrahedron, angles 101 to 117°]. O1, O2, O3, O4, O5 and O6 have 1 Si at 1.62 to 1.67 Å and 3 Fe at 2.02 to 2.24 Å. The shortest Fe–Si distance is 2.69 Å and Si–Si 3.56 Å.", "Formation energy: −1.721 eV per atom, from ferromagnetic bcc Fe (space group Im-3m), Si (space group Fd-3m) and O₂ molecules.", "Magnetism: antiferromagnetic, with no net moment. Spins are parallel out to 3.26 Å, and opposed in all of the Fe1–Fe3 pairs at 3.52 Å and in all at 3.71 Å. The spins form alternating (010) layers, 2.5 Å apart. The moments within atomic spheres, whose radii are about 0.4 of each atom's shortest bond and so grow with it, are Fe3 ±3.19, Fe1 ±3.36, Fe2 ±3.37, O2 ±0.03, O1 ±0.12, O4 ±0.10 μB.", "This is the lowest state found from 30 collinear starts. On the structure to which parallel spins first relaxed, rougher runs with fewer k-points give the states these energies in meV per Fe, by the share of Fe–Fe pairs that are opposed: this order (none at 2.96 Å, none at 3.06 Å, all at 3.68 Å and all at 3.88 Å), −37; none at 2.96 Å, 1/4 at 3.06 Å, 3/4 at 3.68 Å and half at 3.88 Å, −4.3; parallel, 0; none at 2.96 Å, 1/4 at 3.06 Å, 1/4 at 3.68 Å and half at 3.88 Å, +4.0; all at 2.96 Å, half at 3.06 Å, half at 3.68 Å and all at 3.88 Å, +43. With each relaxed and with the full k-points, this state lies 38 meV per Fe below parallel spins. The list leaves out further states, from +5.0 up.", "Parallel spins gain 24 meV per Fe by a distortion that changes the crystal's symmetry, to which an opposed order led, and the comparison allows for that.", "Band gap (vdW-DF-cx): none, or under 0.05 eV, as the valence and conduction bands touch or nearly do. They are at most 0.01 eV apart, and the search goes no further. The density of states at the Fermi level, averaged over about 0.1 eV, is 0.48 per eV per atom."]}, "run_times": {"this_calculation": ["The learned potential PET-OMat, first guess at the structure, which DFT may not use (28 atoms): 15 s on 4 vCPUs (AMD EPYC).", "VASP, vdW-DF-cx single point, 41 runs: from 89 s (28 atoms, 48 k-points, light settings) to 25 min (28 atoms, 168 k-points, spin-polarised) on 32 vCPUs, summing to 5.5 h.", "The learned potential PET-OMat, finite-difference Hessian to precondition DFT's relaxation, 6 runs (28 atoms): 6 to 19 s each on 4 vCPUs (AMD EPYC), summing to 66 s.", "VASP, vdW-DF-cx relaxation, 6 runs (28 atoms, 90 k-points, spin-polarised): from 17 min (4 steps) to 1.7 h (9 steps) on 32 vCPUs, summing to 5.0 h.", "VASP, vdW-DF-cx single point with band energies (28 atoms, 168 k-points, bands at 151 k-points, spin-polarised): 42 min on 32 vCPUs (AMD EPYC).", "Together these used 361 vCPU-hours."]}}